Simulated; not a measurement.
{"series": "A molecule breaks one of a surface atom's bonds (the etchant: HF; the surface: Si(110), with one H on each top Si atom; the site: 1; the bond: to H; the atom's end groups: H; the atom's bonds to the solid: 3)", "what_changes": "the proton's relay", "about": "These values are gathered from the members' own records, and the series may have further members that aren't given here. A pair of members is compared in the methods that have both. The methods disagree on it if two put it in opposite orders, each by more than any stated margin, and it's otherwise too close to tell if one is within that margin. Signs are counted likewise. A percentage is null where the mean size is within the margin. Agreement between methods doesn't show that they're right.", "quantities": [{"quantity": "the barrier from the lowest earlier minimum on the surface to the saddle, in eV", "methods_and_checks": ["Plane-wave PAW DFT on slabs in VASP 6.6.1, with no zero-point terms. A learned potential proposed the structures, r²SCAN+rVV10 converged them, and any other method is a single point on those. Where 17 saddles from the same search were set against experiments, mostly for small molecules on silicon and metals, r²SCAN+rVV10's energy from the gas was off by 0.38 eV on average (70% of their mean size), and too low in 16. Against seven measured activation energies of eliminations from silanes, halodisilanes and germanes in the gas, r²SCAN+rVV10 with zero-point terms was off by 0.18 eV on average (8%), and missed our mark on the changes between like reactions (0.28 eV off, or about 100% of their mean size). On those molecules ωB97M-V (7%) and CCSD(T) (5%) met our marks. The highest step of one atom's removal didn't predict the measured activation energies of eight whole etches of Si and SiO₂, and missed our mark. Three of those, all by halogens or their atoms, had a stage for which no path to a stable product was found, and the other five were off by 0.8 eV on average (about 80%). These checks, and any counts of repeated searches, are from calculations in our DFT code, another code. The quickest 26 of 28 steps that were searched afresh in both codes had the same sort of outcome, though in one a search found only a part of the path. Their r²SCAN+rVV10 barriers and other energies differed by a mean 0.018 eV (under 2%), and by at most 0.05 eV but for two reaction energies (0.13 and 0.28 eV), whose searches probably found different products. The other 2 weren't compared. RPBE has no dispersion term, so can put a state that dispersion binds, as it does a large adsorbed molecule, far too high. The methods' agreement is therefore also counted without it. A value “on a cluster” is a hybrid's on the slab, corrected to the named method on a cluster that is cut from it, and so isn't independent of that hybrid's."], "members": [{"member": "HF", "r²SCAN+rVV10": 1.27, "CCSD(T) on a cluster": 1.72, "HSE06-D3(BJ)": 1.46, "rev-vdW-DF2": 1.15, "RPBE": 1.41, "ωB97M-V on a cluster": 1.52}, {"member": "H₂O", "r²SCAN+rVV10": 1.18, "CCSD(T) on a cluster": 1.59, "HSE06-D3(BJ)": 1.36, "rev-vdW-DF2": 1.15, "RPBE": 1.48, "ωB97M-V on a cluster": 1.45}, {"member": "NH₃", "r²SCAN+rVV10": 0.8, "CCSD(T) on a cluster": 1.14, "HSE06-D3(BJ)": 0.95, "rev-vdW-DF2": 0.84, "RPBE": 1.15, "ωB97M-V on a cluster": 1.05}, {"member": "none", "r²SCAN+rVV10": 1.36, "CCSD(T) on a cluster": 1.67, "HSE06-D3(BJ)": 1.5, "rev-vdW-DF2": 1.27, "RPBE": 1.46, "ωB97M-V on a cluster": 1.52}], "agreement": {"margin": 0.03, "all methods but CCSD(T) on a cluster and RPBE and ωB97M-V on a cluster": {"on_each_member's_sign": {"agree": 4, "disagree": 0}, "on_each_pair's_order": {"agree": 5, "disagree": 0, "too_close_to_tell": 1}}, "all methods": {"on_each_member's_sign": {"agree": 4, "disagree": 0}, "on_each_pair's_order": {"agree": 3, "disagree": 2, "too_close_to_tell": 1}}, "HSE06-D3(BJ) against r²SCAN+rVV10": {"on_each_member's_sign": {"agree": 4, "disagree": 0}, "on_each_pair's_order": {"agree": 6, "disagree": 0}, "mean_difference": 0.165, "mean_absolute_difference_as_percent_of_the_mean_size": 14.3, "mean_absolute_difference_in_changes_between_members_as_percent_of_their_mean_size": 10.2}, "rev-vdW-DF2 against r²SCAN+rVV10": {"on_each_member's_sign": {"agree": 4, "disagree": 0}, "on_each_pair's_order": {"agree": 5, "disagree": 0, "too_close_to_tell": 1}, "mean_difference": -0.05, "mean_absolute_difference_as_percent_of_the_mean_size": 6.1, "mean_absolute_difference_in_changes_between_members_as_percent_of_their_mean_size": 30.5}, "CCSD(T) on a cluster against r²SCAN+rVV10": {"on_each_member's_sign": {"agree": 4, "disagree": 0}, "on_each_pair's_order": {"agree": 5, "disagree": 1}, "mean_difference": 0.377, "mean_absolute_difference_as_percent_of_the_mean_size": 32.8, "mean_absolute_difference_in_changes_between_members_as_percent_of_their_mean_size": 27.7}, "RPBE against r²SCAN+rVV10": {"on_each_member's_sign": {"agree": 4, "disagree": 0}, "on_each_pair's_order": {"agree": 4, "disagree": 1, "too_close_to_tell": 1}, "mean_difference": 0.222, "mean_absolute_difference_as_percent_of_the_mean_size": 19.3, "mean_absolute_difference_in_changes_between_members_as_percent_of_their_mean_size": 51.4}, "ωB97M-V on a cluster against r²SCAN+rVV10": {"on_each_member's_sign": {"agree": 4, "disagree": 0}, "on_each_pair's_order": {"agree": 5, "disagree": 0, "too_close_to_tell": 1}, "mean_difference": 0.232, "mean_absolute_difference_as_percent_of_the_mean_size": 20.2, "mean_absolute_difference_in_changes_between_members_as_percent_of_their_mean_size": 18.6}}}, {"quantity": "the largest rise on the whole way from the reactants to the products, any desorption included, in eV", "methods_and_checks": ["Plane-wave PAW DFT on slabs in VASP 6.6.1, with no zero-point terms. A learned potential proposed the structures, r²SCAN+rVV10 converged them, and any other method is a single point on those. Where 17 saddles from the same search were set against experiments, mostly for small molecules on silicon and metals, r²SCAN+rVV10's energy from the gas was off by 0.38 eV on average (70% of their mean size), and too low in 16. Against seven measured activation energies of eliminations from silanes, halodisilanes and germanes in the gas, r²SCAN+rVV10 with zero-point terms was off by 0.18 eV on average (8%), and missed our mark on the changes between like reactions (0.28 eV off, or about 100% of their mean size). On those molecules ωB97M-V (7%) and CCSD(T) (5%) met our marks. The highest step of one atom's removal didn't predict the measured activation energies of eight whole etches of Si and SiO₂, and missed our mark. Three of those, all by halogens or their atoms, had a stage for which no path to a stable product was found, and the other five were off by 0.8 eV on average (about 80%). These checks, and any counts of repeated searches, are from calculations in our DFT code, another code. The quickest 26 of 28 steps that were searched afresh in both codes had the same sort of outcome, though in one a search found only a part of the path. Their r²SCAN+rVV10 barriers and other energies differed by a mean 0.018 eV (under 2%), and by at most 0.05 eV but for two reaction energies (0.13 and 0.28 eV), whose searches probably found different products. The other 2 weren't compared. RPBE has no dispersion term, so can put a state that dispersion binds, as it does a large adsorbed molecule, far too high. The methods' agreement is therefore also counted without it. A value “on a cluster” is a hybrid's on the slab, corrected to the named method on a cluster that is cut from it, and so isn't independent of that hybrid's."], "members": [{"member": "HF", "r²SCAN+rVV10": 1.27, "CCSD(T) on a cluster": 1.72, "HSE06-D3(BJ)": 1.46, "rev-vdW-DF2": 1.15, "RPBE": 1.41, "ωB97M-V on a cluster": 1.52}, {"member": "H₂O", "r²SCAN+rVV10": 1.18, "CCSD(T) on a cluster": 1.59, "HSE06-D3(BJ)": 1.36, "rev-vdW-DF2": 1.15, "RPBE": 1.48, "ωB97M-V on a cluster": 1.45}, {"member": "NH₃", "r²SCAN+rVV10": 0.8, "CCSD(T) on a cluster": 1.14, "HSE06-D3(BJ)": 0.95, "rev-vdW-DF2": 0.84, "RPBE": 1.15, "ωB97M-V on a cluster": 1.05}, {"member": "none", "r²SCAN+rVV10": 1.36, "CCSD(T) on a cluster": 1.67, "HSE06-D3(BJ)": 1.5, "rev-vdW-DF2": 1.27, "RPBE": 1.46, "ωB97M-V on a cluster": 1.52}], "agreement": {"margin": 0.03, "all methods but CCSD(T) on a cluster and RPBE and ωB97M-V on a cluster": {"on_each_member's_sign": {"agree": 4, "disagree": 0}, "on_each_pair's_order": {"agree": 5, "disagree": 0, "too_close_to_tell": 1}}, "all methods": {"on_each_member's_sign": {"agree": 4, "disagree": 0}, "on_each_pair's_order": {"agree": 3, "disagree": 2, "too_close_to_tell": 1}}, "HSE06-D3(BJ) against r²SCAN+rVV10": {"on_each_member's_sign": {"agree": 4, "disagree": 0}, "on_each_pair's_order": {"agree": 6, "disagree": 0}, "mean_difference": 0.165, "mean_absolute_difference_as_percent_of_the_mean_size": 14.3, "mean_absolute_difference_in_changes_between_members_as_percent_of_their_mean_size": 10.2}, "rev-vdW-DF2 against r²SCAN+rVV10": {"on_each_member's_sign": {"agree": 4, "disagree": 0}, "on_each_pair's_order": {"agree": 5, "disagree": 0, "too_close_to_tell": 1}, "mean_difference": -0.05, "mean_absolute_difference_as_percent_of_the_mean_size": 6.1, "mean_absolute_difference_in_changes_between_members_as_percent_of_their_mean_size": 30.5}, "CCSD(T) on a cluster against r²SCAN+rVV10": {"on_each_member's_sign": {"agree": 4, "disagree": 0}, "on_each_pair's_order": {"agree": 5, "disagree": 1}, "mean_difference": 0.377, "mean_absolute_difference_as_percent_of_the_mean_size": 32.8, "mean_absolute_difference_in_changes_between_members_as_percent_of_their_mean_size": 27.7}, "RPBE against r²SCAN+rVV10": {"on_each_member's_sign": {"agree": 4, "disagree": 0}, "on_each_pair's_order": {"agree": 4, "disagree": 1, "too_close_to_tell": 1}, "mean_difference": 0.222, "mean_absolute_difference_as_percent_of_the_mean_size": 19.3, "mean_absolute_difference_in_changes_between_members_as_percent_of_their_mean_size": 51.4}, "ωB97M-V on a cluster against r²SCAN+rVV10": {"on_each_member's_sign": {"agree": 4, "disagree": 0}, "on_each_pair's_order": {"agree": 5, "disagree": 0, "too_close_to_tell": 1}, "mean_difference": 0.232, "mean_absolute_difference_as_percent_of_the_mean_size": 20.2, "mean_absolute_difference_in_changes_between_members_as_percent_of_their_mean_size": 18.6}}}, {"quantity": "the saddle's energy from the gas, in eV", "methods_and_checks": ["Plane-wave PAW DFT on slabs in VASP 6.6.1, with no zero-point terms. A learned potential proposed the structures, r²SCAN+rVV10 converged them, and any other method is a single point on those. Where 17 saddles from the same search were set against experiments, mostly for small molecules on silicon and metals, r²SCAN+rVV10's energy from the gas was off by 0.38 eV on average (70% of their mean size), and too low in 16. Against seven measured activation energies of eliminations from silanes, halodisilanes and germanes in the gas, r²SCAN+rVV10 with zero-point terms was off by 0.18 eV on average (8%), and missed our mark on the changes between like reactions (0.28 eV off, or about 100% of their mean size). On those molecules ωB97M-V (7%) and CCSD(T) (5%) met our marks. The highest step of one atom's removal didn't predict the measured activation energies of eight whole etches of Si and SiO₂, and missed our mark. Three of those, all by halogens or their atoms, had a stage for which no path to a stable product was found, and the other five were off by 0.8 eV on average (about 80%). These checks, and any counts of repeated searches, are from calculations in our DFT code, another code. The quickest 26 of 28 steps that were searched afresh in both codes had the same sort of outcome, though in one a search found only a part of the path. Their r²SCAN+rVV10 barriers and other energies differed by a mean 0.018 eV (under 2%), and by at most 0.05 eV but for two reaction energies (0.13 and 0.28 eV), whose searches probably found different products. The other 2 weren't compared. RPBE has no dispersion term, so can put a state that dispersion binds, as it does a large adsorbed molecule, far too high. The methods' agreement is therefore also counted without it. A value “on a cluster” is a hybrid's on the slab, corrected to the named method on a cluster that is cut from it, and so isn't independent of that hybrid's."], "members": [{"member": "HF", "r²SCAN+rVV10": 0.72, "CCSD(T) on a cluster": 1.34, "HSE06-D3(BJ)": 0.99, "rev-vdW-DF2": 0.67, "RPBE": 1.26, "ωB97M-V on a cluster": 1.09}, {"member": "H₂O", "r²SCAN+rVV10": 0.47, "CCSD(T) on a cluster": 1.01, "HSE06-D3(BJ)": 0.71, "rev-vdW-DF2": 0.5, "RPBE": 1.22, "ωB97M-V on a cluster": 0.81}, {"member": "NH₃", "r²SCAN+rVV10": -0.09, "CCSD(T) on a cluster": 0.4, "HSE06-D3(BJ)": 0.1, "rev-vdW-DF2": -0.02, "RPBE": 0.7, "ωB97M-V on a cluster": 0.24}, {"member": "none", "r²SCAN+rVV10": 1.23, "CCSD(T) on a cluster": 1.58, "HSE06-D3(BJ)": 1.38, "rev-vdW-DF2": 1.15, "RPBE": 1.45, "ωB97M-V on a cluster": 1.41}], "agreement": {"margin": 0.03, "all methods but CCSD(T) on a cluster and RPBE and ωB97M-V on a cluster": {"on_each_member's_sign": {"agree": 3, "disagree": 1}, "on_each_pair's_order": {"agree": 6, "disagree": 0}}, "all methods": {"on_each_member's_sign": {"agree": 3, "disagree": 1}, "on_each_pair's_order": {"agree": 6, "disagree": 0}}, "HSE06-D3(BJ) against r²SCAN+rVV10": {"on_each_member's_sign": {"agree": 3, "disagree": 1}, "on_each_pair's_order": {"agree": 6, "disagree": 0}, "mean_difference": 0.212, "mean_absolute_difference_as_percent_of_the_mean_size": 33.9, "mean_absolute_difference_in_changes_between_members_as_percent_of_their_mean_size": 9.7}, "rev-vdW-DF2 against r²SCAN+rVV10": {"on_each_member's_sign": {"agree": 3, "disagree": 0, "too_close_to_tell": 1}, "on_each_pair's_order": {"agree": 6, "disagree": 0}, "mean_difference": -0.0075, "mean_absolute_difference_as_percent_of_the_mean_size": 9.2, "mean_absolute_difference_in_changes_between_members_as_percent_of_their_mean_size": 12.6}, "CCSD(T) on a cluster against r²SCAN+rVV10": {"on_each_member's_sign": {"agree": 3, "disagree": 1}, "on_each_pair's_order": {"agree": 6, "disagree": 0}, "mean_difference": 0.5, "mean_absolute_difference_as_percent_of_the_mean_size": 79.7, "mean_absolute_difference_in_changes_between_members_as_percent_of_their_mean_size": 20.4}, "RPBE against r²SCAN+rVV10": {"on_each_member's_sign": {"agree": 3, "disagree": 1}, "on_each_pair's_order": {"agree": 6, "disagree": 0}, "mean_difference": 0.575, "mean_absolute_difference_as_percent_of_the_mean_size": 91.6, "mean_absolute_difference_in_changes_between_members_as_percent_of_their_mean_size": 45.6}, "ωB97M-V on a cluster against r²SCAN+rVV10": {"on_each_member's_sign": {"agree": 3, "disagree": 1}, "on_each_pair's_order": {"agree": 6, "disagree": 0}, "mean_difference": 0.305, "mean_absolute_difference_as_percent_of_the_mean_size": 48.6, "mean_absolute_difference_in_changes_between_members_as_percent_of_their_mean_size": 13.8}}}, {"quantity": "the adsorption energy, in eV", "methods_and_checks": ["Plane-wave PAW DFT on slabs in VASP 6.6.1, with no zero-point terms. A learned potential proposed the structures, r²SCAN+rVV10 converged them, and any other method is a single point on those. Where 17 saddles from the same search were set against experiments, mostly for small molecules on silicon and metals, r²SCAN+rVV10's energy from the gas was off by 0.38 eV on average (70% of their mean size), and too low in 16. Against seven measured activation energies of eliminations from silanes, halodisilanes and germanes in the gas, r²SCAN+rVV10 with zero-point terms was off by 0.18 eV on average (8%), and missed our mark on the changes between like reactions (0.28 eV off, or about 100% of their mean size). On those molecules ωB97M-V (7%) and CCSD(T) (5%) met our marks. The highest step of one atom's removal didn't predict the measured activation energies of eight whole etches of Si and SiO₂, and missed our mark. Three of those, all by halogens or their atoms, had a stage for which no path to a stable product was found, and the other five were off by 0.8 eV on average (about 80%). These checks, and any counts of repeated searches, are from calculations in our DFT code, another code. The quickest 26 of 28 steps that were searched afresh in both codes had the same sort of outcome, though in one a search found only a part of the path. Their r²SCAN+rVV10 barriers and other energies differed by a mean 0.018 eV (under 2%), and by at most 0.05 eV but for two reaction energies (0.13 and 0.28 eV), whose searches probably found different products. The other 2 weren't compared. RPBE has no dispersion term, so can put a state that dispersion binds, as it does a large adsorbed molecule, far too high. The methods' agreement is therefore also counted without it. A value “on a cluster” is a hybrid's on the slab, corrected to the named method on a cluster that is cut from it, and so isn't independent of that hybrid's."], "members": [{"member": "HF", "r²SCAN+rVV10": -0.55, "CCSD(T) on a cluster": -0.39, "HSE06-D3(BJ)": -0.47, "rev-vdW-DF2": -0.48, "RPBE": -0.15, "ωB97M-V on a cluster": -0.43}, {"member": "H₂O", "r²SCAN+rVV10": -0.71, "CCSD(T) on a cluster": -0.58, "HSE06-D3(BJ)": -0.65, "rev-vdW-DF2": -0.65, "RPBE": -0.26, "ωB97M-V on a cluster": -0.64}, {"member": "NH₃", "r²SCAN+rVV10": -0.89, "CCSD(T) on a cluster": -0.74, "HSE06-D3(BJ)": -0.85, "rev-vdW-DF2": -0.86, "RPBE": -0.45, "ωB97M-V on a cluster": -0.81}, {"member": "none", "r²SCAN+rVV10": -0.13, "CCSD(T) on a cluster": -0.08, "HSE06-D3(BJ)": -0.12, "rev-vdW-DF2": -0.12, "RPBE": -0.01, "ωB97M-V on a cluster": -0.11}], "agreement": {"margin": 0.03, "all methods but CCSD(T) on a cluster and RPBE and ωB97M-V on a cluster": {"on_each_member's_sign": {"agree": 4, "disagree": 0}, "on_each_pair's_order": {"agree": 6, "disagree": 0}}, "all methods": {"on_each_member's_sign": {"agree": 3, "disagree": 0, "too_close_to_tell": 1}, "on_each_pair's_order": {"agree": 6, "disagree": 0}}, "HSE06-D3(BJ) against r²SCAN+rVV10": {"on_each_member's_sign": {"agree": 4, "disagree": 0}, "on_each_pair's_order": {"agree": 6, "disagree": 0}, "mean_difference": 0.0475, "mean_absolute_difference_as_percent_of_the_mean_size": 8.3, "mean_absolute_difference_in_changes_between_members_as_percent_of_their_mean_size": 9.4}, "rev-vdW-DF2 against r²SCAN+rVV10": {"on_each_member's_sign": {"agree": 4, "disagree": 0}, "on_each_pair's_order": {"agree": 6, "disagree": 0}, "mean_difference": 0.0425, "mean_absolute_difference_as_percent_of_the_mean_size": 7.5, "mean_absolute_difference_in_changes_between_members_as_percent_of_their_mean_size": 8.6}, "CCSD(T) on a cluster against r²SCAN+rVV10": {"on_each_member's_sign": {"agree": 4, "disagree": 0}, "on_each_pair's_order": {"agree": 6, "disagree": 0}, "mean_difference": 0.123, "mean_absolute_difference_as_percent_of_the_mean_size": 21.5, "mean_absolute_difference_in_changes_between_members_as_percent_of_their_mean_size": 14.3}, "RPBE against r²SCAN+rVV10": {"on_each_member's_sign": {"agree": 3, "disagree": 0, "too_close_to_tell": 1}, "on_each_pair's_order": {"agree": 6, "disagree": 0}, "mean_difference": 0.352, "mean_absolute_difference_as_percent_of_the_mean_size": 61.8, "mean_absolute_difference_in_changes_between_members_as_percent_of_their_mean_size": 42.2}, "ωB97M-V on a cluster against r²SCAN+rVV10": {"on_each_member's_sign": {"agree": 4, "disagree": 0}, "on_each_pair's_order": {"agree": 6, "disagree": 0}, "mean_difference": 0.0725, "mean_absolute_difference_as_percent_of_the_mean_size": 12.7, "mean_absolute_difference_in_changes_between_members_as_percent_of_their_mean_size": 12.7}}}, {"quantity": "the reaction energy, in eV", "methods_and_checks": ["Plane-wave PAW DFT on slabs in VASP 6.6.1, with no zero-point terms. A learned potential proposed the structures, r²SCAN+rVV10 converged them, and any other method is a single point on those. Where 17 saddles from the same search were set against experiments, mostly for small molecules on silicon and metals, r²SCAN+rVV10's energy from the gas was off by 0.38 eV on average (70% of their mean size), and too low in 16. Against seven measured activation energies of eliminations from silanes, halodisilanes and germanes in the gas, r²SCAN+rVV10 with zero-point terms was off by 0.18 eV on average (8%), and missed our mark on the changes between like reactions (0.28 eV off, or about 100% of their mean size). On those molecules ωB97M-V (7%) and CCSD(T) (5%) met our marks. The highest step of one atom's removal didn't predict the measured activation energies of eight whole etches of Si and SiO₂, and missed our mark. Three of those, all by halogens or their atoms, had a stage for which no path to a stable product was found, and the other five were off by 0.8 eV on average (about 80%). These checks, and any counts of repeated searches, are from calculations in our DFT code, another code. The quickest 26 of 28 steps that were searched afresh in both codes had the same sort of outcome, though in one a search found only a part of the path. Their r²SCAN+rVV10 barriers and other energies differed by a mean 0.018 eV (under 2%), and by at most 0.05 eV but for two reaction energies (0.13 and 0.28 eV), whose searches probably found different products. The other 2 weren't compared. RPBE has no dispersion term, so can put a state that dispersion binds, as it does a large adsorbed molecule, far too high. The methods' agreement is therefore also counted without it. A value “on a cluster” is a hybrid's on the slab, corrected to the named method on a cluster that is cut from it, and so isn't independent of that hybrid's. A relay comes back unchanged, so it can't change this energy. Any differences here only show which forms of the surface and the product each case's search found."], "members": [{"member": "HF", "r²SCAN+rVV10": -1.01, "CCSD(T) on a cluster": -0.91, "HSE06-D3(BJ)": -0.82, "rev-vdW-DF2": -0.98, "RPBE": -0.85, "ωB97M-V on a cluster": -0.93}, {"member": "H₂O", "r²SCAN+rVV10": -1.01, "CCSD(T) on a cluster": -0.91, "HSE06-D3(BJ)": -0.83, "rev-vdW-DF2": -0.98, "RPBE": -0.84, "ωB97M-V on a cluster": -0.94}, {"member": "NH₃", "r²SCAN+rVV10": -1.01, "CCSD(T) on a cluster": -0.91, "HSE06-D3(BJ)": -0.82, "rev-vdW-DF2": -0.98, "RPBE": -0.85, "ωB97M-V on a cluster": -0.93}, {"member": "none", "r²SCAN+rVV10": -1.01, "CCSD(T) on a cluster": -0.91, "HSE06-D3(BJ)": -0.83, "rev-vdW-DF2": -0.98, "RPBE": -0.85, "ωB97M-V on a cluster": -0.94}], "agreement": {"margin": 0.03, "all methods but CCSD(T) on a cluster and RPBE and ωB97M-V on a cluster": {"on_each_member's_sign": {"agree": 4, "disagree": 0}, "on_each_pair's_order": {"agree": 0, "disagree": 0, "too_close_to_tell": 6}}, "all methods": {"on_each_member's_sign": {"agree": 4, "disagree": 0}, "on_each_pair's_order": {"agree": 0, "disagree": 0, "too_close_to_tell": 6}}, "HSE06-D3(BJ) against r²SCAN+rVV10": {"on_each_member's_sign": {"agree": 4, "disagree": 0}, "on_each_pair's_order": {"agree": 0, "disagree": 0, "too_close_to_tell": 6}, "mean_difference": 0.185, "mean_absolute_difference_as_percent_of_the_mean_size": 18.3, "mean_absolute_difference_in_changes_between_members_as_percent_of_their_mean_size": null}, "rev-vdW-DF2 against r²SCAN+rVV10": {"on_each_member's_sign": {"agree": 4, "disagree": 0}, "on_each_pair's_order": {"agree": 0, "disagree": 0, "too_close_to_tell": 6}, "mean_difference": 0.03, "mean_absolute_difference_as_percent_of_the_mean_size": 3.0, "mean_absolute_difference_in_changes_between_members_as_percent_of_their_mean_size": null}, "CCSD(T) on a cluster against r²SCAN+rVV10": {"on_each_member's_sign": {"agree": 4, "disagree": 0}, "on_each_pair's_order": {"agree": 0, "disagree": 0, "too_close_to_tell": 6}, "mean_difference": 0.1, "mean_absolute_difference_as_percent_of_the_mean_size": 9.9, "mean_absolute_difference_in_changes_between_members_as_percent_of_their_mean_size": null}, "RPBE against r²SCAN+rVV10": {"on_each_member's_sign": {"agree": 4, "disagree": 0}, "on_each_pair's_order": {"agree": 0, "disagree": 0, "too_close_to_tell": 6}, "mean_difference": 0.163, "mean_absolute_difference_as_percent_of_the_mean_size": 16.1, "mean_absolute_difference_in_changes_between_members_as_percent_of_their_mean_size": null}, "ωB97M-V on a cluster against r²SCAN+rVV10": {"on_each_member's_sign": {"agree": 4, "disagree": 0}, "on_each_pair's_order": {"agree": 0, "disagree": 0, "too_close_to_tell": 6}, "mean_difference": 0.075, "mean_absolute_difference_as_percent_of_the_mean_size": 7.4, "mean_absolute_difference_in_changes_between_members_as_percent_of_their_mean_size": null}}}]}